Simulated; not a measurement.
{"formula": "Rb2Te5", "space_group": "C2/m", "property": "Seebeck coefficient against doping and temperature", "of": {"carriers": "electrons"}, "method": {"name": "Boltzmann equation at a constant relaxation time, on r²SCAN's bands with spin–orbit coupling and without rVV10", "program": "The DFT code and BoltzTraP2 26.3.1", "known_error": "In our tests on 18 doped crystals with gaps under 1 eV in r²SCAN, it missed 76 measured coefficients by 24 μV/K in the median, and nine in ten by under 100."}, "notes": ["BoltzTraP2 interpolated the bands from 726 k-points that symmetry leaves distinct, and misses further points near the edges by about 1 meV.", "Each mass is that of one parabolic band with as many electrons and the same conductivity or Seebeck coefficient. Those are of the electrons alone, and count the undoped crystal's own among them.", "While one sign of carrier conducts, the coefficient depends on how the relaxation time changes with energy, and not on its length. The second set of values has scattering in proportion to the density of states, which in doped crystals missed measurements by more, nearly always falling short, and sometimes had the wrong sign.", "The highest power factor is sought among the dopings of 10¹⁷ to 10²¹ per cm³ that give the coefficient the carriers' own sign, and leave the Fermi level within 0.5 eV of the gap.", "Doping only moves the Fermi level in the static crystal's bands, which is crude at 10²¹ per cm³. Phonon drag and polarons are left out, and whether the crystal can be so doped or so heated isn't calculated."], "caution": "Some of these results are doubtful; see the notes after them.", "values": {"net_doping_per_cm3": [1e+18, 1e+19, 1e+20, 1e+21], "seebeck_coefficient_microvolt_per_K": {"300 K": [-527, -334, -168, -43], "600 K": [-453, -432, -244, -74], "900 K": [-223, -352, -281, -94]}, "seebeck_coefficient_with_scattering_by_density_of_states_microvolt_per_K": {"300 K": [-428, -236, -94, -27], "600 K": [-84, -346, -183, -65], "900 K": [54, -129, -232, -86]}, "seebeck_coefficient_by_axis_microvolt_per_K": {"best conducting": {"300 K": [-530, -337, -170, -44], "600 K": [-568, -437, -246, -75], "900 K": [-394, -421, -284, -95]}, "second": {"300 K": [-507, -314, -148, -17], "600 K": [392, -387, -214, -43], "900 K": [365, 319, -239, -71]}, "third": {"300 K": [-458, -264, -95, -37], "600 K": [-15, -273, -181, -71], "900 K": [210, 8, -176, -114]}}, "conductivity_over_relaxation_time_1e18_per_ohm_m_s": {"300 K": [0.12, 1.2, 12, 96], "600 K": [0.17, 1.1, 11, 91], "900 K": [1.0, 1.5, 10, 85]}, "conductivity_over_relaxation_time_by_axis_1e18_per_ohm_m_s": {"best conducting": {"300 K": [0.35, 3.4, 33, 280], "600 K": [0.44, 3.2, 31, 260], "900 K": [2.3, 4.0, 29, 250]}, "second": {"300 K": [0.015, 0.14, 1.2, 6.3], "600 K": [0.045, 0.11, 0.99, 5.7], "900 K": [0.49, 0.3, 0.81, 5.2]}, "third": {"300 K": [0.011, 0.11, 0.68, 2.3], "600 K": [0.028, 0.06, 0.45, 2.2], "900 K": [0.24, 0.21, 0.38, 2.3]}}, "undoped_seebeck_coefficient_microvolt_per_K": {"300 K": -306, "600 K": -225, "900 K": -198}, "undoped_seebeck_coefficient_with_scattering_by_density_of_states_microvolt_per_K": {"300 K": 304, "600 K": 188, "900 K": 75}, "undoped_seebeck_coefficient_by_axis_microvolt_per_K": {"best conducting": {"300 K": -806, "600 K": -515, "900 K": -384}, "second": {"300 K": 746, "600 K": 465, "900 K": 366}, "third": {"300 K": 408, "600 K": 266, "900 K": 227}}, "undoped_conductivity_over_relaxation_time_1e18_per_ohm_m_s": {"300 K": 0.00052, "600 K": 0.12, "900 K": 0.98}, "undoped_conductivity_over_relaxation_time_by_axis_1e18_per_ohm_m_s": {"best conducting": {"300 K": 0.001, "600 K": 0.24, "900 K": 2.2}, "second": {"300 K": 0.00038, "600 K": 0.079, "900 K": 0.52}, "third": {"300 K": 0.00016, "600 K": 0.034, "900 K": 0.25}}, "undoped_carriers_of_each_sign_per_cm3": {"300 K": 2600000000000000.0, "600 K": 6.7e+17, "900 K": 6.5e+18}, "fermi_level_above_the_conduction_band_bottom_eV": {"300 K": [-0.08, -0.02, 0.06, 0.23], "600 K": [-0.22, -0.12, 0.01, 0.22], "900 K": [-0.27, -0.22, -0.05, 0.21]}, "conductivity_mass_in_electron_masses": {"300 K": [0.23, 0.23, 0.24, 0.29], "600 K": [0.25, 0.25, 0.26, 0.31], "900 K": [0.28, 0.28, 0.28, 0.33]}, "seebeck_mass_in_electron_masses": {"300 K": [1.3, 1.3, 1.6, 1.4], "600 K": [1.5, 1.5, 1.5, 1.3], "900 K": [1.4, 1.4, 1.4, 1.1]}, "highest_power_factor_over_relaxation_time_1e10_W_per_m_K2_s": {"300 K": 36, "600 K": 78, "900 K": 110}, "doping_at_that_power_factor_per_cm3": {"300 K": 2e+20, "600 K": 3e+20, "900 K": 4e+20}, "seebeck_coefficient_at_that_power_factor_microvolt_per_K": {"300 K": -132, "600 K": -160, "900 K": -175}, "gap_of_these_bands_eV": 0.44}, "structure": {"cell": {"a": 11.613, "b": 9.101, "c": 5.776, "beta": 116.96}, "sites": [["Rb", "4i", 0.3169, 0, 0.6438], ["Te", "2a", 0, 0, 0], ["Te", "8j", 0.093, 0.2415, 0.7596]], "relaxed_in": "r²SCAN+rVV10", "starting_structure": "a calculated one from the Materials Project"}, "ground_state": {"method": "r²SCAN+rVV10", "program": "dft", "energy_above_hull_meV_per_atom": 0, "magnetic_order": "none"}, "notes_on_the_results": {"notes": ["The undoped crystal's own electrons and holes change the coefficient by 10 μV/K or more up to 10¹⁸ per cm³ at 600 K and up to 10¹⁹ at 900 K, and the second set's often at heavier doping and lower temperature too. Those values hang on the gap, and on giving electrons and holes the same relaxation time. r²SCAN usually makes a gap too narrow. HSE06 gives these bands a gap of 0.76 eV.", "The bands have a gap of 0.44 eV, against a gap of 0.50 eV without spin–orbit coupling.", "Within 0.3 eV of their bottom, the conduction bands have minima at a point near k = (1, 0.43, −0.5) (2 valleys). Here k is in the reciprocal axes of the conventional cell. Valleys with a barrier of under 15 meV between them count as one.", "The undoped values hang on the gap, and the coefficient above all on the assumption that electrons and holes have the same relaxation time. At 300, 600 and 900 K the two sets disagree even in its sign, so the bands alone don't settle it. At 300 K they hold only for a perfect crystal, since a real one's defects can outnumber so few carriers.", "The values without an axis are for grains of all orientations side by side. In so low a symmetry the axes are the conductivity's principal ones, which are found anew at each doping and temperature. It can conduct under 5% as well along the second and along the third as it does at best, so the coefficient there is of little use, and a few carriers of the other sign can set it.", "The remaining notes are on the crystal's structure and ground state.", "In r²SCAN+rVV10, a gap as narrow as this crystal's is often half the real one, or less."]}, "run_times": {"this_property": ["r²SCAN single point, 2 runs (7 atoms): 6 s (36 k-points) and 9 s (147 k-points) on 4 vCPUs.", "r²SCAN single point with band energies, 3 runs (7 atoms, 105 k-points): from 12 s (bands at 44 k-points) to 35 s (bands at 173 k-points) on 4 vCPUs (Intel Xeon 6975P-C), summing to 62 s.", "r²SCAN+SOC single point with band energies, 4 runs (7 atoms, 75 k-points): from 15 s (bands at 44 k-points) to 57 s (bands at 261 k-points) on 16 vCPUs (AMD EPYC), summing to 2.6 min.", "BoltzTraP2, band interpolation and Boltzmann transport (7 atoms, 6 bands, 726 irreducible k-points): 27 s on 4 vCPUs (AMD EPYC).", "BoltzTraP2, band interpolation and search for valleys (7 atoms, 6 bands, 726 irreducible k-points): 22 s on 4 vCPUs (AMD EPYC).", "Together these used 49 vCPU-minutes."]}}